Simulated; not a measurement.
{"material": "amorphous SiO₂/largely crystalline HfO₂ with an oxide layer of 50% La and 50% Zr, at 3.6×10¹⁴ cations/cm²", "family": "thinner and thicker dipole layers between amorphous silica and largely crystalline hafnia", "design": {"dopant": "La", "codopant": "Zr", "share": 50, "cations": 4}, "added_cations_1e14_per_cm2": {"La": 1.81, "Zr": 1.81}, "method": "Learned potentials made this structure. NEP89 quenched the two films, and PET-MAD relaxed them, and then, with every mass set to 25 u, melted the middle of the stack at 5000 K, held it at 3200 K for 4.5 ps, cooled it to 1400 K in 9 ps and then to 100 K, and relaxed it. r²SCAN at 500 eV (PAW, Γ point, dipole correction) then relaxed it for up to 12 steps, towards 0.12 eV/Å. Atoms tagged 0 stayed where the potentials put them, and those tagged 2 moved as one body. The undoped stacks' and crystalline oxides' values were calculated beforehand in the DFT code, with the same PAW files. A threshold shift is the vacuum step of a blank, which is the same stack with a layer of HfO₂, less this stack's. The blank's layer has as many cations as this one. What HSE06 adds to the blank is taken from a blank with eight. No cell was tested for whether bonds still join the silica to the hafnia.", "check_against_measurements": "At this dose the method failed its check. With La, Al and Y, mean shifts from the blank were 0.165 V off, where predicting no shift gives 0.166, though the three came out in the measured order. From the stack with no layer, which wasn't the check's zero, they were 0.05 V off. The measured values were interpolated or scaled from other doses, and the other elements and quantities are unchecked at this one. Measured with La alone, in other stacks: −55 mV for each 10¹⁴/cm² (Suarez-Segovia et al., IEEE Electron Device Letters), and −0.35 V from a cap of unknown dose (Sato et al., VLSI Symposium 2008). No measured shift was compared for Zr.", "limits": "There is no silicon channel, gate metal or fixed charge, and the layer was put at the interface by hand. The potentials have no explicit long-range electrostatics. PET-MAD's energies favour large dipoles more than r²SCAN's do, so it probably exaggerates differences between layers. The slab's free faces can set its gap. The melt's height is fixed by an assumed volume for each oxide, which the added thickness mostly repeats.", "note": "This is one small glass. Its step scatters from glass to glass by 0.6 to 1.2 V, depending on the layer, so only the mean of many is a prediction. A state's shares are as the DFT code divides it among the atoms, and another division would give other shares.", "zero_of_the_shifts": "The blank only adds HfO₂ to HfO₂, which should shift nothing, yet its vacuum step lies 0.21 ± 0.05 V from that of the stack with no layer, for an unknown cause. So the zero of these shifts is unsure by about that much, and those from the blank were mostly more negative than the measured ones.", "threshold_shift_of_all_cells_V": {"mean": -0.257, "standard_error": 0.071, "cells": 127, "mean_from_the_stack_with_no_layer": -0.046}, "r2SCAN": {"vacuum_step_hafnia_less_silica_eV": -1.82, "slab_gap_eV": 3.938, "highest_filled_state_shares": {"Si": 0.02, "O": 0.95, "Hf": 0.03, "La": 0.0, "Zr": 0.0}, "lowest_empty_state_shares": {"Si": 0.0, "O": 0.45, "Hf": 0.53, "La": 0.01, "Zr": 0.01}, "threshold_shift_V": 0.234, "largest_force_left_eV_per_angstrom": 0.076, "dopants": {"La": {"effective_coordination_number": 4.34, "oxygen_bond_angstrom": 2.366, "share_of_its_oxygens_on_Si": 0.56, "share_of_its_oxygens_on_Hf": 0.67}, "Zr": {"effective_coordination_number": 6.18, "oxygen_bond_angstrom": 2.142, "share_of_its_oxygens_on_Si": 0.42, "share_of_its_oxygens_on_Hf": 0.83}}, "Si_O_Si_bridges": 41, "oxygens_on_one_Si": 14, "O_O_bonds": 0}, "structure_from_the_learned_potentials": {"cell_angstrom": [10.5, 10.5, 28.0], "elements": "Si Si Si Si O Si O O O O O O O O Si O Si O O O O Si Si O Si O Si Si O Si O Si O O Si O O Si Si O Si O O O Si O Si O O O O O O O O Si O O O Si O O O O O O Si O O O Si O O O O Hf Hf Hf O O Hf O Hf O Hf O O Hf O O Hf Hf O O Hf Hf O O Hf Hf O O O O Hf O O Hf O Hf O O Hf O O O O O O O Hf O O O O Hf Hf O O O O O Hf Hf O O O O O O O O Hf Hf O O O La O Zr O O O La Zr", "tags": "10110101010010101001100110010000001010010001110011011111001011010101111012222222211112211112212111111122111221212121221211121121221112221212222211111111111", "positions_angstrom": [[9.071, 9.483, 14.338], [0.029, 0.477, 6.313], [4.087, 1.218, 11.159], [1.286, 1.106, 9.945], [0.359, 4.674, 5.674], [9.084, 2.47, 11.083], [9.82, 3.483, 7.696], [8.13, 1.27, 11.574], [0.684, 6.24, 7.883], [6.911, 9.331, 11.93], [0.181, 1.954, 5.661], [3.672, 9.9, 7.965], [9.789, 5.257, 14.078], [10.15, 7.222, 5.684], [4.403, 3.827, 9.623], [7.643, 7.976, 5.762], [10.359, 6.064, 9.257], [6.54, 6.491, 7.56], [8.519, 3.264, 5.393], [4.621, 10.37, 10.384], [1.261, 8.178, 12.393], [5.299, 6.483, 8.572], [2.772, 0.63, 7.363], [1.531, 4.263, 12.521], [8.228, 10.154, 11.561], [7.267, 3.893, 7.615], [9.726, 9.904, 8.834], [1.818, 4.812, 11.059], [4.418, 3.445, 8.064], [9.18, 8.419, 6.189], [9.658, 9.838, 5.513], [4.358, 3.107, 6.494], [4.987, 6.878, 5.482], [2.139, 1.494, 8.592], [0.039, 1.602, 18.218], [1.559, 10.446, 6.521], [0.127, 9.181, 14.933], [0.732, 6.16, 6.253], [6.57, 6.749, 5.972], [5.114, 7.957, 9.3], [3.713, 6.039, 6.144], [9.44, 8.628, 7.808], [3.912, 6.239, 7.748], [4.856, 2.508, 10.473], [4.027, 9.204, 9.417], [0.441, 4.856, 10.174], [8.556, 4.02, 8.57], [9.779, 0.637, 7.757], [2.994, 9.538, 14.124], [8.331, 0.173, 15.188], [2.232, 6.563, 5.752], [0.045, 2.002, 10.514], [5.294, 5.252, 9.699], [9.308, 9.83, 12.759], [8.282, 3.173, 9.878], [8.522, 4.573, 13.336], [7.074, 5.351, 5.322], [8.817, 5.601, 8.893], [9.165, 3.494, 12.317], [9.993, 3.36, 6.084], [0.201, 7.422, 10.101], [2.436, 1.146, 11.072], [3.708, 4.437, 5.796], [0.634, 10.136, 9.632], [3.584, 1.677, 6.405], [0.942, 2.903, 18.558], [7.146, 3.866, 5.99], [2.898, 4.021, 10.159], [2.679, 8.63, 10.094], [8.63, 9.81, 10.005], [1.618, 7.714, 10.903], [5.812, 2.971, 5.76], [0.698, 0.309, 18.959], [0.865, 6.712, 22.625], [7.868, 6.711, 22.618], [4.368, 0.093, 21.148], [6.117, 2.757, 22.248], [7.867, 0.094, 21.149], [6.117, 4.228, 20.855], [9.619, 6.756, 20.662], [9.616, 2.757, 22.255], [0.047, 4.243, 16.349], [5.863, 8.771, 18.749], [6.55, 2.156, 17.237], [2.73, 3.867, 18.67], [6.118, 6.755, 20.662], [9.618, 4.228, 20.864], [1.74, 8.114, 14.292], [4.146, 2.607, 18.098], [4.224, 7.702, 18.355], [3.171, 1.032, 14.377], [7.868, 5.342, 21.145], [7.863, 3.905, 22.675], [5.496, 6.969, 15.048], [0.868, 5.344, 21.151], [6.087, 3.753, 18.589], [4.459, 4.898, 19.152], [5.87, 4.697, 16.773], [4.546, 0.779, 17.316], [2.371, 7.049, 18.323], [2.435, 6.318, 11.09], [1.106, 5.361, 19.051], [2.614, 1.508, 20.666], [2.616, 9.481, 20.864], [6.03, 3.145, 15.396], [6.143, 9.954, 17.096], [1.896, 2.524, 14.628], [0.865, 0.095, 21.151], [6.119, 1.505, 20.665], [4.116, 5.713, 15.616], [2.613, 6.759, 20.667], [7.522, 5.69, 12.752], [4.367, 5.343, 21.146], [7.647, 3.774, 14.51], [4.369, 6.71, 22.621], [8.136, 8.139, 14.455], [9.616, 9.479, 20.859], [4.368, 3.902, 22.674], [2.852, 5.268, 17.206], [6.118, 9.477, 20.858], [9.889, 4.459, 18.128], [7.863, 9.974, 19.07], [7.833, 4.644, 18.908], [0.867, 1.462, 22.626], [9.527, 6.411, 17.718], [9.217, 8.113, 18.838], [2.617, 2.756, 22.251], [0.833, 8.29, 18.728], [7.866, 9.153, 22.676], [0.864, 9.154, 22.676], [7.323, 7.534, 18.164], [2.769, 0.289, 16.554], [1.086, 4.348, 14.482], [2.616, 8.007, 22.252], [4.368, 9.152, 22.675], [0.867, 3.905, 22.678], [4.866, 1.473, 15.351], [7.867, 1.462, 22.625], [10.484, 0.977, 16.712], [4.366, 1.46, 22.62], [2.617, 4.229, 20.862], [9.616, 1.508, 20.668], [6.118, 8.005, 22.248], [9.616, 8.006, 22.248], [9.384, 9.2, 17.195], [9.023, 2.22, 18.195], [4.5, 10.364, 19.077], [6.258, 7.488, 12.828], [4.55, 4.158, 14.578], [8.108, 0.464, 17.159], [4.299, 1.253, 12.744], [2.054, 7.964, 16.479], [2.35, 6.059, 14.577], [7.778, 6.557, 16.077], [0.959, 9.674, 17.08]]}, "structure_after_r2SCAN": {"cell_angstrom": [10.5, 10.5, 28.0], "elements": "Si Si Si Si O Si O O O O O O O O Si O Si O O O O Si Si O Si O Si Si O Si O Si O O Si O O Si Si O Si O O O Si O Si O O O O O O O O Si O O O Si O O O O O O Si O O O Si O O O O Hf Hf Hf O O Hf O Hf O Hf O O Hf O O Hf Hf O O Hf Hf O O Hf Hf O O O O Hf O O Hf O Hf O O Hf O O O O O O O Hf O O O O Hf Hf O O O O O Hf Hf O O O O O O O O Hf Hf O O O La O Zr O O O La Zr", "tags": "10110101010010101001100110010000001010010001110011011111001011010101111012222222211112211112212111111122111221212121221211121121221112221212222211111111111", "positions_angstrom": [[9.465, 9.467, 14.247], [0.029, 0.477, 6.313], [4.197, 1.194, 11.104], [1.357, 1.061, 9.954], [0.359, 4.674, 5.674], [9.252, 2.539, 11.077], [9.82, 3.483, 7.696], [8.349, 1.365, 11.7], [0.684, 6.24, 7.883], [7.049, 9.552, 12.069], [0.181, 1.954, 5.661], [3.672, 9.9, 7.965], [10.202, 5.44, 13.981], [10.15, 7.222, 5.684], [4.447, 3.818, 9.607], [7.643, 7.976, 5.762], [10.364, 6.055, 9.252], [6.54, 6.491, 7.56], [8.519, 3.264, 5.393], [4.723, 10.348, 10.332], [1.44, 8.123, 12.355], [5.299, 6.483, 8.572], [2.772, 0.63, 7.363], [1.696, 4.212, 12.44], [8.394, 10.256, 11.602], [7.267, 3.893, 7.615], [9.726, 9.904, 8.834], [1.869, 4.776, 10.966], [4.418, 3.445, 8.064], [9.18, 8.419, 6.189], [9.658, 9.838, 5.513], [4.358, 3.107, 6.494], [4.987, 6.878, 5.482], [2.139, 1.494, 8.592], [0.617, 1.623, 17.974], [1.559, 10.446, 6.521], [0.51, 9.134, 14.817], [0.732, 6.16, 6.253], [6.57, 6.749, 5.972], [5.153, 7.96, 9.279], [3.713, 6.039, 6.144], [9.44, 8.628, 7.808], [3.912, 6.239, 7.748], [4.935, 2.503, 10.43], [4.073, 9.201, 9.39], [0.458, 4.833, 10.144], [8.556, 4.02, 8.57], [9.779, 0.637, 7.757], [3.275, 9.548, 14.008], [8.813, 0.21, 15.091], [2.232, 6.563, 5.752], [0.173, 2.019, 10.496], [5.319, 5.245, 9.685], [9.578, 9.803, 12.651], [8.355, 3.174, 9.899], [8.939, 4.748, 13.237], [7.074, 5.351, 5.322], [8.817, 5.601, 8.893], [9.471, 3.593, 12.26], [9.993, 3.36, 6.084], [0.22, 7.408, 10.108], [2.547, 1.077, 11.048], [3.708, 4.437, 5.796], [0.649, 10.116, 9.629], [3.584, 1.677, 6.405], [1.471, 2.947, 18.353], [7.146, 3.866, 5.99], [2.924, 3.957, 10.087], [2.726, 8.626, 10.056], [8.64, 9.891, 10.017], [1.678, 7.682, 10.841], [5.812, 2.971, 5.76], [1.238, 0.357, 18.793], [1.407, 6.76, 22.483], [8.41, 6.76, 22.476], [4.91, 0.141, 21.005], [6.659, 2.806, 22.106], [8.409, 0.143, 21.007], [6.659, 4.276, 20.713], [10.161, 6.805, 20.52], [10.158, 2.805, 22.112], [0.353, 4.249, 16.2], [6.392, 8.771, 18.625], [7.049, 2.149, 17.108], [3.265, 3.875, 18.56], [6.66, 6.804, 20.52], [10.16, 4.277, 20.722], [2.099, 8.07, 14.186], [4.672, 2.604, 18.011], [4.739, 7.719, 18.229], [3.551, 1.042, 14.366], [8.41, 5.391, 21.003], [8.405, 3.953, 22.533], [5.902, 6.956, 14.975], [1.41, 5.393, 21.008], [6.583, 3.748, 18.448], [4.987, 4.922, 19.016], [6.308, 4.656, 16.632], [5.094, 0.788, 17.187], [2.884, 7.063, 18.169], [2.481, 6.277, 10.95], [1.636, 5.385, 18.924], [3.156, 1.557, 20.523], [3.158, 9.529, 20.722], [6.524, 3.134, 15.242], [6.664, 9.951, 16.966], [2.388, 2.625, 14.622], [1.407, 0.143, 21.008], [6.661, 1.554, 20.523], [4.58, 5.638, 15.462], [3.155, 6.808, 20.525], [7.943, 5.825, 12.608], [4.909, 5.392, 21.004], [8.105, 3.998, 14.476], [4.911, 6.758, 22.478], [8.511, 8.154, 14.436], [10.158, 9.528, 20.717], [4.91, 3.951, 22.531], [3.349, 5.249, 17.074], [6.66, 9.526, 20.716], [10.393, 4.48, 18.025], [8.364, 9.98, 18.956], [8.36, 4.621, 18.73], [1.409, 1.511, 22.483], [10.068, 6.438, 17.603], [9.747, 8.134, 18.688], [3.159, 2.805, 22.108], [1.368, 8.316, 18.607], [8.408, 9.202, 22.533], [1.406, 9.203, 22.534], [7.855, 7.553, 18.012], [3.322, 0.26, 16.462], [1.475, 4.383, 14.398], [3.158, 8.056, 22.11], [4.91, 9.2, 22.532], [1.409, 3.954, 22.536], [5.327, 1.477, 15.214], [8.409, 1.511, 22.482], [11.159, 1.008, 16.478], [4.908, 1.509, 22.477], [3.159, 4.278, 20.719], [10.158, 1.556, 20.526], [6.66, 8.054, 22.106], [10.158, 8.055, 22.106], [9.917, 9.278, 17.104], [9.571, 2.153, 18.008], [5.051, 10.38, 18.95], [6.601, 7.577, 12.816], [5.081, 4.132, 14.384], [8.577, 0.461, 17.055], [4.512, 1.245, 12.663], [2.52, 7.942, 16.343], [2.787, 6.014, 14.443], [8.305, 6.435, 15.943], [1.481, 9.684, 16.946]]}, "run_times": ["melt and quench of 2 cells with the learned potential PET-MAD, 64 runs (155 atoms): 3,767 to 5,596 s each on 4 vCPUs (AMD EPYC, Intel Xeon).", "r²SCAN relaxation, 128 runs (155 atoms): 109 to 782 s each on 16 vCPUs (AMD EPYC, Intel Xeon).", "HSE06 single point, 3 runs (155 atoms): 532 to 714 s each on 16 vCPUs (AMD EPYC, Intel Xeon)."]}